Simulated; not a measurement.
{"formula": "Ba2CaTaO6", "space_group": "C2/m", "property": "band gap", "method": {"name": "HSE06, without phonons or spin–orbit coupling", "program": "The DFT code, with its own PAW data", "known_error": "We have no test on such magnets, and in our tests on 44 magnetic insulators of 3d metals HSE06 missed the measured gap by 0.7 eV on average."}, "notes": ["HSE06 with spin–orbit coupling isn't set up here for magnets.", "Spin–orbit coupling, which is left out, may change this gap.", "The remaining notes are on the crystal's structure and ground state.", "Without a U, r²SCAN can turn an insulating oxide or halide with moments into a metal.", "r²SCAN can give a metal moments that are too large, or that the real one lacks, and can choose the wrong order."], "structure": {"cell": {"a": 10.407, "b": 5.999, "c": 6.043, "beta": 125.37}, "sites": [["Ba", "4i", 0.2496, 0, 0.7477], ["Ca", "2a", 0, 0, 0], ["Ta", "2d", 0, 0.5, 0.5], ["O", "4i", 0.2684, 0, 0.2213], ["O", "8j", 0.0246, 0.2668, 0.2938]], "relaxed_in": "r²SCAN", "starting_structure": "a calculated one from the Open Quantum Materials Database"}, "values": {"band_gap_eV": 0.25, "gap_type": null, "least_direct_gap_eV": null, "band_gap_with_spin_orbit_eV": null, "sizes_of_the_largest_moments_within_atomic_spheres_μB": {"O": 0.23}}, "ground_state": {"method": "r²SCAN", "program": "dft", "energy_above_hull_meV_per_atom": 81, "band_gap_eV": 0.0, "band_gap_with_spin_orbit_eV": 0.0, "magnetic_order": "ferromagnetic"}, "notes_on_the_results": {"notes": ["By itself the majority spin has a gap of 6.02 eV, and the minority spin one of 0.25.", "The band edges were sought over the whole zone, but the least direct gap wasn't.", "HSE06's state is the lowest that the DFT code found in a search among other orbitals, spin states and valences, in the ground state's cell and magnetic order.", "It lies 0.5 meV per atom below the state that HSE06 reaches without a search, which has no gap.", "So the result hangs on a very small difference in energy.", "Its electrons have less symmetry than the structure, which wasn't relaxed in that state.", "A distortion would probably widen the gap.", "The search can miss a lower state, and doesn't try orders of the charges or orbitals that need a larger cell.", "The gap is from a k-mesh of 125 points, and changes by under 1% on one of 343."]}, "run_times": {"this_property": ["HSE06 single point (10 atoms, 5×5×5 k-mesh, spin-polarised): 75 s on 16 vCPUs (Intel Xeon).", "HSE06 search for a lower state of the electrons (10 atoms, 5×5×5 k-mesh, spin-polarised): 16 min on 16 vCPUs (Intel Xeon).", "HSE06 single point with a search for the band edges (10 atoms, 5×5×5 k-mesh, spin-polarised): 78 s on 16 vCPUs (Intel Xeon).", "HSE06 single point with a search for the band edges, on a denser k-mesh (10 atoms, 7×7×7 k-mesh, spin-polarised): 3.5 min on 16 vCPUs (Intel Xeon).", "Together these used 5.8 vCPU-hours."]}}